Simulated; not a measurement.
{"formula": "TiRh", "space_group": "P4/mmm", "property": "relaxed structure and ground state", "method": {"name": "rev-vdW-DF2", "program": "VASP 6.6.1", "in_general": "The crystal is relaxed with density functional theory in VASP, a plane-wave PAW code, using rev-vdW-DF2, a nonlocal van der Waals functional, with spin. DFT starts from a learned potential's guess (PET-MAD or PET-OMat) where that lies near the starting structure, and from the starting structure too where the guess goes far. A few collinear magnetic orders are tried wherever a moment survives, and the relaxation keeps the starting symmetry unless such an order lowers it. All this is at 0 K, for perfectly ordered crystals, without zero-point energy, spin–orbit coupling or a Hubbard U. VASP gives the energies, forces and stresses, and our own optimiser moves the atoms and the cell, with the stress corrected for the finite cutoff."}, "values": {"volume_Å3_per_atom": 14.69, "density_g_per_cm3": 8.52, "formation_energy_eV_per_atom": -0.746, "band_gap_eV": 0.0, "magnetic_order": "none"}, "structure": {"cell": {"a": 2.94, "c": 3.4}, "sites": [["Ti", "1a", 0, 0, 0], ["Rh", "1d", 0.5, 0.5, 0.5]], "relaxed_in": "rev-vdW-DF2", "starting_structure": "a calculated one from the Materials Project", "before_relaxation": {"space_group": "P4/mmm", "cell": {"a": 2.941, "c": 3.411}, "sites": [["Ti", "1a", 0, 0, 0], ["Rh", "1d", 0.5, 0.5, 0.5]]}}, "notes_on_the_results": {"notes": ["Relaxed TiRh: space group P4/mmm, 2 atoms in the primitive cell, 14.69 Å³ per atom, 8.52 g/cm³", "Neighbours: Ti has 8 Rh at 2.69 Å and 6 Ti (4 at 2.94 and 2 at 3.40 Å). Rh has 8 Ti at 2.69 Å and 4 Rh at 2.94 Å [cuboctahedron].", "Formation energy: −0.746 eV per atom, from ω-Ti (space group P6/mmm; rev-vdW-DF2 puts this form 11 meV per atom lower than hcp Ti) and fcc Rh (space group Fm-3m).", "Magnetism: no moments. No lower state came from starting with parallel or opposed spins.", "Band gap (rev-vdW-DF2): none, so it is a metal. The density of states at the Fermi level, averaged over about 0.1 eV, is 1.33 per eV per atom."]}, "run_times": {"this_calculation": ["VASP, rev-vdW-DF2 single point, 10 runs (light settings): from 13 s (2 atoms, 1,296 k-points) to 98 s (4 atoms, 686 k-points, spin-polarised) on 16 vCPUs, summing to 6.8 min.", "The learned potential PET-OMat, finite-difference Hessian to precondition DFT's relaxation, 2 runs (2 atoms): 8 to 9 s each on 4 vCPUs (AMD EPYC).", "VASP, rev-vdW-DF2 relaxation, 2 runs (2 atoms): 54 s (1,536 k-points, 3 steps) and 99 s (3,600 k-points, 4 steps) on 16 vCPUs (AMD EPYC).", "VASP, rev-vdW-DF2 single point with band energies (2 atoms, 1,452 k-points, bands at 333 k-points): 42 s on 16 vCPUs (AMD EPYC).", "Together these used 2.7 vCPU-hours."]}}